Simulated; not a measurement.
{"formula": "Cs2RbZnF6", "space_group": "Fm-3m", "property": "orbital make-up of the electronic states", "method": {"name": "r²SCAN, with Löwdin's projections of the states", "program": "our DFT code", "known_error": "In our tests on 61 crystals, our DFT code and VASP agreed within 0.05 eV on a centre and 1 point on a share nine times in ten, but another choice of orbitals often changes a share by 10 to 60% of itself, and typically moves a centre by 0.1 eV, or by 0.3 for an early metal's d and 0.7 for a metal's p."}, "notes": ["Our DFT code projects the states on free atoms' orbitals, made orthogonal by Löwdin's method, and our own script averages over energy, so counts and shares are approximate.", "A shell's centre is the mean energy of the middle 80% of its filled states, over all its element's atoms, and its marks are the means around their 10% and 90% points. Its count includes its share of the bonds, so a formally empty shell has one too.", "What a shell has below the lowest energy that is counted, as in the 2s bands of N, O and F, is left out, so its count can be short.", "In our tests against measurement (in arXiv:1505.05245 and arXiv:2007.11150), r²SCAN put the d states of Zn and Cd 1.6 to 3.2 eV too high.", "Energies are from the Fermi level, and states are counted down to −12 eV, or −17 for Cs 5p, Rb 4p and Zn 3d. A shell may have gaps between its marks, so its centre is a mean and needn't be a level. Weight in a distant band can pull a mark far out, and the centre too.", "Densities of states are of both spins, and are converged to about 5%, except beside narrow peaks and in dips. Those at the Fermi level are averaged over about 0.1 eV, so beside a steep edge they take in its tail.", "The empty d shells of Cs and Rb aren't projected on, though those of Ca, Sr and Ba are. So the other atoms' figures take in part of that weight, and can read up to about a fifth higher than they would beside one of those three.", "The rest of the states lies in shells that aren't named, such as most elements' outer s, or in no orbital, as between the atoms. Most metals' empty p shells aren't projected on, so their neighbours' counts and shares take in part of that weight.", "These states are calculated without spin–orbit coupling, which would split Cs 5p and Rb 4p.", "The remaining notes are on the crystal's structure and ground state.", "Without a U, r²SCAN can turn an insulating oxide or halide with moments into a metal.", "r²SCAN can give a metal moments that are too large, or that the real one lacks, and can choose the wrong order."], "caution": "The crystal's structure or ground state is in some doubt; see the notes after the results.", "values": {"filled_shells": {"Cs 5p": {"electrons_per_atom": 5.9, "centre_eV": -5.46, "lower_mark_eV": -5.7, "upper_mark_eV": -4.7}, "Rb 4p": {"electrons_per_atom": 5.9, "centre_eV": -7.82, "lower_mark_eV": -7.9, "upper_mark_eV": -6.6}, "Zn 3d": {"electrons_per_atom": 9.7, "centre_eV": -4.57, "lower_mark_eV": -5.5, "upper_mark_eV": -1.8}, "F 2p": {"electrons_per_atom": 5.7, "centre_eV": -1.76, "lower_mark_eV": -4.0, "upper_mark_eV": -1.0}}, "states_at_the_fermi_level_per_eV_per_atom": 0.65, "mean_states_per_eV_per_atom_in_ranges_from_the_fermi_level": {"−1.5 to 0 eV": 1.12, "−0.3 to 0 eV": 0.33, "0 to 0.3 eV": 0.33, "0 to 1.5 eV": 0.066}, "shares_at_the_fermi_level_percent": {"F 2p": 72, "Zn 3d": 25, "the rest": 3}, "states_at_the_fermi_level_per_eV_per_atom_of_its_element": {"Zn 3d": 1.63, "F 2p": 0.78}}, "structure": {"cell": {"a": 9.166}, "sites": [["Cs", "8c", 0.25, 0.25, 0.25], ["Rb", "4a", 0, 0, 0], ["Zn", "4b", 0.5, 0.5, 0.5], ["F", "24e", 0.2879, 0, 0]], "relaxed_in": "r²SCAN", "starting_structure": "a calculated one from the Alexandria database"}, "ground_state": {"method": "r²SCAN", "program": "our DFT code", "energy_above_hull_meV_per_atom": 0, "magnetic_order": "ferromagnetic", "kind_of_order_is_decided_in_this_method": false}, "notes_on_the_results": {"notes": ["Within 1.5 eV of the Fermi level the density of states, per eV and atom and averaged over about 0.1 eV, is highest (3.97) at the lower end of that range. Within 1.5 eV of the Fermi level it is lowest (0.000) at the upper end of that range.", "The remaining notes are on the crystal's structure and ground state.", "The magnetic order is undecided, since the lowest states are too close to rank with confidence.", "The Zn ions lie on a symmetry axis and, by a rough count from the net moment, may have their d level partly filled. Uniform strains that split it led to no clearly lower state, but no run started from a Jahn–Teller distortion that alternates from ion to ion. So r²SCAN could have missed a gap that needs such a distortion, or an order of the orbitals or charges."]}, "run_times": {"this_property": ["Our DFT code, r²SCAN single point with density of states (10 atoms, 7×7×7 k-mesh, 13×13×13 k-mesh for the density of states, spin-polarised): 18 s on 16 vCPUs (AMD EPYC)."]}}